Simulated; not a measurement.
{"material": "amorphous Nb₇₃Bi₂₇ oxide", "nominal_atomic_percent": {"Bi": 8.36, "Nb": 22.6, "O": 69.04}, "how_its_cells_were_made": "The learned potential PET-MAD-S 1.6 cooled 6 melts of about 98 atoms (starting temperature 3400 to 4100 K) at 75 to 90 K/ps, with its pressure corrected to DFT's, to 45% of their starting temperature, and then to 300 K in a few ps. VASP, in r²SCAN+rVV10 without spin, then relaxed each glass's atoms and volume at 0 K. Springs kept the hot anions from pairing. So fast a quench leaves more disorder than a real glass has, and the composition may really crystallise or unmix.", "cell": "Number 1 of 6. One cell's values scatter about the glass's.", "atoms_in_the_cell": {"Bi": 8, "Nb": 22, "O": 67}, "structure": {"method": "A learned potential's quench, last relaxed in r²SCAN+rVV10 by our DFT code.", "cubic_cell_side_angstrom": 11.381, "positions_angstrom": {"Bi": [[0.84, 0.75, 0.15], [9.63, 6.74, 3.22], [10.69, 1.05, 3.25], [10.64, 4.01, 5.39], [5.22, 10.78, 1.2], [7.2, 9.33, 4.32], [4.93, 3.14, 7.44], [8.24, 9.19, 8.16]], "Nb": [[6.49, 2.25, 10.29], [4.83, 6.86, 7.78], [3.12, 9.31, 10.0], [4.92, 11.2, 7.55], [0.23, 7.76, 8.0], [1.56, 6.38, 0.11], [5.09, 0.79, 4.41], [1.7, 1.26, 6.37], [6.68, 5.63, 10.93], [2.47, 2.03, 3.1], [1.63, 4.94, 2.95], [9.49, 7.13, 10.67], [2.96, 3.48, 11.04], [5.14, 6.59, 2.69], [7.74, 1.93, 5.46], [2.63, 7.35, 5.0], [0.89, 4.14, 8.68], [8.54, 4.08, 8.48], [0.29, 9.36, 5.24], [8.97, 9.74, 0.96], [7.3, 5.66, 5.54], [9.88, 1.22, 8.52]], "O": [[2.63, 4.93, 0.99], [10.81, 7.85, 4.52], [1.61, 3.36, 7.24], [4.74, 10.7, 5.71], [5.37, 5.97, 0.93], [7.28, 10.39, 0.79], [10.13, 8.1, 0.79], [1.56, 2.69, 10.01], [4.2, 7.55, 5.94], [10.7, 9.15, 6.96], [1.92, 8.91, 4.21], [5.62, 1.28, 8.82], [8.9, 5.06, 4.63], [11.16, 6.16, 10.75], [1.83, 5.65, 4.83], [6.01, 10.88, 3.32], [11.27, 1.33, 7.23], [3.25, 1.29, 7.43], [9.37, 2.49, 4.59], [8.68, 9.2, 2.77], [0.99, 3.25, 2.34], [1.48, 10.87, 6.06], [5.8, 1.39, 6.34], [8.81, 11.18, 8.07], [1.3, 0.58, 2.5], [4.13, 1.05, 2.73], [1.47, 7.88, 6.48], [1.09, 8.52, 9.35], [4.05, 5.29, 7.55], [3.35, 6.73, 3.16], [5.96, 1.18, 0.26], [10.72, 10.68, 4.38], [3.24, 1.55, 4.92], [6.02, 5.64, 3.99], [8.58, 5.38, 9.97], [6.84, 3.83, 0.03], [8.74, 5.27, 7.15], [6.64, 3.94, 6.0], [0.45, 5.81, 7.9], [6.61, 6.87, 6.85], [6.43, 2.09, 4.03], [8.61, 2.48, 7.21], [4.56, 3.32, 10.16], [2.62, 7.82, 0.0], [11.13, 4.96, 3.6], [2.16, 10.64, 10.99], [10.2, 11.1, 1.11], [2.87, 2.18, 0.94], [0.91, 6.46, 1.88], [7.89, 6.8, 0.44], [3.16, 3.82, 3.38], [8.01, 7.3, 4.59], [6.67, 3.86, 8.76], [3.48, 10.37, 8.44], [6.18, 9.93, 8.02], [8.02, 0.19, 5.28], [8.34, 2.09, 9.78], [8.7, 8.98, 10.34], [2.12, 5.12, 9.97], [0.84, 2.08, 4.67], [9.85, 7.42, 8.77], [5.93, 6.49, 9.47], [10.46, 3.45, 8.85], [3.6, 7.8, 8.75], [5.85, 8.25, 2.83], [10.83, 0.47, 9.84], [4.74, 9.46, 10.76]]}}, "density": {"method": "The volume that VASP's r²SCAN+rVV10 gave after the learned potential's quench.", "known_error": "It was 4% from the measured density (root mean square) in 45 oxide glasses and dense films.", "g_per_cm3": 5.39}, "thermal_conductivity": {"method": "Calculated by the harmonic theory of Allen and Feldman, in r²SCAN+rVV10 without spin, by our plane-wave PAW DFT code. That relaxed the cell's atoms again at its volume, to 0.003 eV/Å, and found its force constants by perturbation theory, at 500 eV and Γ. They were interpolated to 4×4×4 wavevectors, with the long-ranged forces of the Born charges. A mode's diffusivity sums its couplings to the others by the heat flux, and we gave that sum's delta function a Gaussian's standard deviation of 1 meV, which is four spacings of the lower half of the modes. The modes have Bose–Einstein statistics, and the structure is frozen at every temperature. Anharmonicity, the long free paths of sound waves, any electrons' heat and a film's interfaces are left out.", "known_error": "It usually reads low, and it failed its check on films. For about 55 bulk oxide glasses at room temperature, it gave a median 0.8 of the measured value, and 0.65 to 1.1 for eight in ten. About a quarter of those were measured as diffusivities, which we multiplied by our own heat capacities. For 19 oxide and nitride films the median was 0.8 too, but that range was 0.5 to 1.6, and it predicted the changes between one laboratory's films no better than assuming none. In–Zn and In–Ga–Zn oxides read 0.45 to 0.75, and no oxide of Hf or Zr could be checked. Other temperatures are nearly unchecked, and the cold values can be much lower still, as Si₃N₄'s was at 100 K.", "cautions": ["Some of these results are doubtful; see the notes after them."], "at_300_k_w_per_m_k": 0.677, "along_x_y_and_z_at_300_k_w_per_m_k": [0.703, 0.671, 0.656], "by_temperature_w_per_m_k": {"100 K": 0.355, "150 K": 0.476, "200 K": 0.564, "250 K": 0.629, "300 K": 0.677, "400 K": 0.739, "500 K": 0.775, "600 K": 0.798}, "notes_on_the_results": {"cautions": ["In this cell, some interpolated modes away from Γ are imaginary, and are left out."]}}, "dielectric_response": {"method": "Perturbation theory in r²SCAN+rVV10 by our DFT code, on a shifted 2×2×2 mesh, with the ions' part from the harmonic modes at Γ. One soft mode can dominate that part in a cell.", "known_error": "These weren't themselves checked against measurements. In 356 oxide cells both constants were a median 2% above those of a method in VASP, whose static constant erred by about 25% against measured oxides. That one was 1.6 to 1.8 times too high for five of nine films with much La or Zr, and only 0.4 to 0.6 of the four highest measured constants, those of Nb₂O₅, SrTa₂O₆, LaLuO₃ and a bismuth borate.", "electronic_dielectric_constant": 4.67, "static_dielectric_constant": 25.5, "mean_born_charges_e": {"Bi": 4.66, "Nb": 6.08, "O": -2.55}}, "run_times": ["r²SCAN+rVV10 relaxation, perturbation theory with a field and Allen–Feldman sums in our DFT code (97 atoms): 714 s on 16 vCPUs (AMD EPYC)."]}